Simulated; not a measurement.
{"formula": "Rb2Se", "space_group": "Fm-3m", "property": "surface energy and band edges", "of": {"face": "(1 1 0)", "termination": "Rb2Se, with Rb2Se at 2.82 Å beneath it as cut"}, "method": {"name": "r²SCAN+rVV10 on a slab, with HSE06 for the band edges that are marked so", "program": "dft", "known_error": "In our tests on ten faces, ionisation energies were on average 0.4 eV off in HSE06 and 0.8 in r²SCAN, and up to 1.1 and 1.7 too low (MgO), and seven faces' affinities 0.3 and 0.4 eV off on average, and up to 0.9 and 1.2; the surface energy is untested."}, "notes": ["The band edges are the crystal's own, and leave out the face's states in the gap.", "The cut breaks 8.9 Rb–Se (3.46 Å) bonds per nm², for the two new faces together.", "The slab is bare and stoichiometric. A learned potential (PET-OMat) chose its cut and starting positions, from which r²SCAN+rVV10 relaxed it, with its middle held. A reconstruction may have been missed.", "The remaining notes are on the crystal's structure and ground state.", "The gap in r²SCAN+rVV10 is typically 20 to 30% too narrow, by our tests."], "values": {"surface_energy_J_per_m2": 0.3, "ionisation_energy_eV": 3.76, "electron_affinity_eV": 1.63, "ionisation_energy_hse06_eV": 4.1, "electron_affinity_hse06_eV": 1.38, "gap_at_face_eV": 1.9, "filled_surface_states_above_valence_top_eV": 0.22, "tensile_surface_stress_averaged_over_directions_N_per_m": 0.1, "outer_atoms_move_out_from_slab_middle_A": {"Rb": 0.01, "Se": -0.16}}, "structure": {"cell": {"a": 7.98}, "sites": [["Rb", "8c", 0.25, 0.25, 0.25], ["Se", "4a", 0, 0, 0]], "relaxed_in": "r²SCAN+rVV10", "starting_structure": "a measured one from the Crystallography Open Database", "slab": {"atoms": 24, "thickness_A": 22.6, "surface_cell": {"a": 5.64, "b": 7.98, "gamma": 90.0}}}, "ground_state": {"method": "r²SCAN+rVV10", "program": "dft", "energy_above_hull_meV_per_atom": 0, "magnetic_order": "none"}, "notes_on_the_results": {"notes": ["Another cut of this face gives 0.28 J/m²."]}, "run_times": {"this_property": ["The learned potential PET-OMat, first guess at the structure, which DFT may not use (3 atoms): 10 s on 4 vCPUs (Intel Xeon).", "The learned potential PET-OMat, screening and relaxations of candidate slabs, 3 runs (at most 128 atoms): from 23 s (1 face) to 2.5 min (8 faces) on 16 vCPUs (AMD EPYC), summing to 3.3 min.", "r²SCAN+rVV10 relaxation in a fixed cell, 3 runs (9 k-points, cell with vacuum): from 12 s (9 atoms, 3 steps) to 1.7 min (27 atoms, 4 steps) on 4 vCPUs, summing to 2.6 min.", "r²SCAN+rVV10 relaxation in a fixed cell, 5 runs (cell with vacuum): from 6 s (15 atoms, 9 k-points, 2 steps) to 44 s (48 atoms, 6 k-points, 4 steps) on 16 vCPUs, summing to 2.2 min.", "r²SCAN+rVV10 single point, 12 runs: from 5 s (3 atoms, 96 k-points) to 2.2 min (27 atoms, 8 k-points, cell with vacuum) on 4 vCPUs, summing to 6.3 min.", "r²SCAN+rVV10 single point, 4 runs (cell with vacuum): from 8 s (24 atoms, 12 k-points) to 29 s (48 atoms, 8 k-points) on 16 vCPUs, summing to 78 s.", "r²SCAN+rVV10 single point with band energies, 4 runs (cell with vacuum): from 7 s (15 atoms, 16 k-points, bands at 12 k-points) to 64 s (48 atoms, 8 k-points, bands at 18 k-points) on 16 vCPUs (AMD EPYC), summing to 2.2 min.", "r²SCAN+rVV10 single point with band energies (3 atoms, 4×4×4 k-mesh, bands at 1 k-point): 6 s on 4 vCPUs (Intel Xeon).", "HSE06 single point (3 atoms, 4×4×4 k-mesh): 6 s on 16 vCPUs (AMD EPYC).", "HSE06 single point, 4 runs (cell with vacuum): from 11 s (9 atoms, 9 k-points) to 50 s (36 atoms, 3 k-points) on 16 vCPUs (AMD EPYC), summing to 2.1 min.", "Together these used 3.6 vCPU-hours.", "These runs were for 4 cuts of its faces together."]}}